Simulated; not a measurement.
{"property": "capture of carriers at a defect's level", "host": "α-Al₂O₃", "formula": "Al2O3", "space_group": "R-3c", "defect": "Cl on a site of O next to Ge on a site of Al", "symbol": "Cl_O–Ge_Al", "level": "(+1/0)", "series": ["Capture at the levels of Cl_O–Ge_Al in α-Al₂O₃", "Capture at the (+1/0) level of Cl_O in α-Al₂O₃, alone and with a neighbouring defect", "Capture at the (+1/0) level of Ge_Al in α-Al₂O₃, alone and with a neighbouring defect"], "method": "Every value is calculated by DFT, and not measured, in our plane-wave PAW DFT code. Each is under its method's name: the screened hybrid HSE06; DD-r²SCAN, which is r²SCAN with a share of 1/ε∞ = 0.322 of unscreened exact exchange; the middle-range hybrid HISS; or plain r²SCAN, whose gap is too narrow. The cell has 190 sites, on r²SCAN's lattice, with one mean-value k-point and smooth cutoffs centred on 510 eV (HSE06 and HISS) and 540 eV (DD-r²SCAN and r²SCAN). Each charge's start came from a search of many sites, shapes and spins in r²SCAN and HSE06, on an earlier build. HSE06 relaxed those starts. To find two states that a downhill path joins, one charge's structure is then given the other charge and relaxed. Each method relaxed both states at those spins, and followed each along the line through the minima, with closed shells kept unpolarised. Lower electronic states were searched for at both minima's structures, and not at the other points. The points take a looser SCF tolerance than the default, which moved a test's energy by under 0.2 meV. Where the carrier leaves its orbital on the defect, the difference of the two curves is extended as a straight line. Levels have Kumagai and Oba's correction (Phys. Rev. B 89, 195205), and count from that method's own band edges. The ions beyond the cell are added, as a second vibration that a point charge displaces, to the relaxation energies, Huang–Rhys factors, light, barriers and cross-sections. Cross-sections follow Alkauskas, Yan and Van de Walle (Phys. Rev. B 90, 075202), on each method's anharmonic curves. All take HSE06's electron–phonon coupling with the bands within 26 meV of the edge, uncorrected for the cell's charge, and a point charge's Sommerfeld factor at HSE06's harmonic mean mass. That analysis is by our own code. There is no spin–orbit coupling, dispersion term, vibrational entropy or narrowing of the gap by vibrations.", "lab_check": {"result": "This kind missed most of the marks that were set before it was compared with measurements. Only its levels passed. The figures are HSE06's, mostly for Si, Ge and GaN, and no gate oxide or silicon nitride was checked.", "levels": "Passed in HSE06 and DD-r²SCAN, and missed in the other two. 55 of 57 were found, and missed by 0.13 eV on average (10% of the gap), and by up to 0.67. DD-r²SCAN's missed by 0.13, HISS's by 0.18 and r²SCAN's by 0.28. Differences within a host missed by 0.14 eV, which is 90% of their mean size, though those over 0.2 eV had the right sign in 93% of pairs. The only three in oxides (Ga₂O₃ and ZnO) were all about 0.4 eV too shallow (34 to 71% of their depth). HSE06's gaps of GaN and AlN are 8% too narrow, and the other hybrids' 5 to 16% too wide. Oxides' gaps may be further off.", "relaxation_energies": "Missed. 20 were too large by 0.17 eV on average (53% of the measured mean), as an offset and not a factor, and the other hybrids' were larger still. In GaN about 0.07 eV of that comes from how the measured ones are defined. Changes within a host were good to 28%, and those over 0.1 eV had the right sign in 96% of pairs. Ten phonon energies were 37% too low, largely as they leave out the ions beyond the cell.", "light": "Missed. All 16 energies were too low, by 0.45 eV on average (17%; DD-r²SCAN's missed by 12% and HISS's by 11%) and by up to 1.3 in ZnO, though changes over 0.2 eV within a host all had the right sign. Ten widths in GaN were within 11% on average, but their order was unreliable.", "cross_sections": "Missed badly. 30 of 44 got a value. The 16 that release under three times their relaxation energy were off by a median factor of 10, and by up to 10⁵. The other 14 were off by a median factor of about 6,000, and by up to 10¹⁰ or more, nearly all too low, as were all 7 at attractive centres.", "barriers": "Missed. The cross-sections' own had a value for only 11, which missed by 0.02 eV on average, or as much as their size. Of the 16 classical barriers on the curves, 8 were under 0.1 eV, and the rest were 0.12 to 2.3 eV. So a high barrier or a small cross-section here doesn't show that the real capture is slow."}, "known_error": "A random sample, of 69 levels of 25 defects, was repeated in HSE06 in a cell about twice as large, at one k-point. In gaps over 2 eV the levels moved by 0.3% of the gap on average, the relaxation energies by 1.5% of their mean and the barriers by 5% of theirs. In narrower gaps those were 1.3%, 7% and 27%, the last mostly in a few cases. Cross-sections typically moved under twofold, but at worst by over 10⁵ (in Ge). By the later, fuller set of those repeats, about one in nine distances between the minima, and one in seven Huang–Rhys factors, moved by 10% or more. Searching 26 crossings in all coordinates changed their barriers by about 20% of their mean, and lowered 5 by over 0.1 eV. In a small cell, VASP's HSE06 repeated 172 sums of the two relaxation energies to 0.3% of their mean in the wider gaps, and to 0.5% in the narrower. In one more it ended in another electronic state, and was 55% higher. A barrier that rests on an extended curve is rough. Searching 61 defects again, with three times the random moves, found a lower state at 7 of their 183 stable charges (4%).", "definitions": "Q is the mass-weighted distance along the straight line from the higher charge's minimum (x = 0) to the lower's (x = 1). A charge's relaxation energy is its energy at the other's structure above its own minimum. Its phonon energy is from the cell's curvature along Q about that minimum, and its Huang–Rhys factor counts the phonons in its relaxation. A barrier on the curves is the least classical energy at which the two states meet, with the carrier at its band's edge. Tunnelling or a crossing off the line can make a real activation energy far lower, and a repulsive centre's field adds to it. Marcus's is (released − λ)²/4λ, for the mean relaxation energy λ, where the two are within twofold. A capture is inverted if it releases more than the final charge's relaxation energy. Light's energies are vertical ones, between the level and that band's edge. They're given where they lie in the gap and both charges keep the carrier on the defect, and don't show that it glows. A width is at half height, for a Gaussian. It takes one vibration along the line for all those in the cell, and so is narrower than they would give wherever soft and stiff ones both take part. A cross-section is for direct capture by many phonons alone, into one final structure, and is the coefficient over √(3kT/m), with the density-of-states mass. It leaves out capture through excited or hydrogen-like states, other vibrations, Auger capture and light, so a real one can be far larger. The carrier is taken to be in its band, though many oxides trap holes by themselves. A host's atom between the sites, with an empty site beside it, has sometimes just swung aside by about 1 Å, with its bonds whole. A small v is a vacancy.", "notes_with_values_in_HSE06_unless_they_name_another_method": ["Some of these results are doubtful; see the notes after them."], "band_gap_eV": {"HSE06": 8.11, "DD-r²SCAN": 10.15, "HISS": 9.45, "r²SCAN": 7.15}, "level_above_valence_band_eV": {"HSE06": 4.47, "DD-r²SCAN": 5.62, "HISS": 5.12, "r²SCAN": 3.73}, "distance_between_the_minima_u½Å": {"HSE06": 2.66, "DD-r²SCAN": 2.63, "HISS": 2.64, "r²SCAN": 2.57}, "longest_move_of_an_atom_Å": {"HSE06": 0.22, "DD-r²SCAN": 0.27, "HISS": 0.25, "r²SCAN": 0.22}, "part_of_each_relaxation_energy_from_ions_beyond_the_cell_eV": 0.39, "states": [{"charge": 1, "net_spin_μB": 1, "relaxation_energy_eV": {"HSE06": 1.59, "DD-r²SCAN": 1.71, "HISS": 1.74, "r²SCAN": 1.51}, "phonon_energy_meV": {"HSE06": 38, "DD-r²SCAN": 40, "HISS": 40, "r²SCAN": 38}, "Huang_Rhys_factor": {"HSE06": 35.0, "DD-r²SCAN": 37.0, "HISS": 37.0, "r²SCAN": 33.0}}, {"charge": 0, "net_spin_μB": 0, "structure_in_HSE06": "One Ge lies 0.49 Å from a 6-fold site of Al, with 5 O at 1.94 to 2.43 Å and 1 Cl at 2.47 Å. One Cl lies on a 4-fold site of O, with 3 Al at 2.13 to 2.24 Å, 1 Ge at 2.47 Å and 5 O at 2.70 to 2.74 Å. Those two atoms are 2.47 Å apart.", "relaxation_energy_eV": {"HSE06": 1.73, "DD-r²SCAN": 1.95, "HISS": 1.93, "r²SCAN": 1.65}, "phonon_energy_meV": {"HSE06": 40, "DD-r²SCAN": 46, "HISS": 44, "r²SCAN": 40}, "Huang_Rhys_factor": {"HSE06": 37.0, "DD-r²SCAN": 38.0, "HISS": 38.0, "r²SCAN": 35.0}}], "electron_capture": {"reaction": "Cl_O–Ge_Al(+1) + e⁻ → Cl_O–Ge_Al(0)", "centre": "attractive", "energy_released_eV": {"HSE06": 3.64, "DD-r²SCAN": 4.53, "HISS": 4.32, "r²SCAN": 3.42}, "Marcus's_barrier_eV": {"HSE06": 0.59, "DD-r²SCAN": 0.99, "HISS": 0.84, "r²SCAN": 0.54}, "emitted_light_eV": {"HSE06": 1.92, "DD-r²SCAN": 2.58, "HISS": 2.4, "r²SCAN": 1.77}, "its_width_at_0_K_eV": {"HSE06": 0.72, "DD-r²SCAN": 0.76, "HISS": 0.76, "r²SCAN": 0.71}, "absorbed_light_that_frees_the_carrier_eV": {"HSE06": 5.24, "DD-r²SCAN": 6.24, "HISS": 6.07, "r²SCAN": 4.93}, "doubts_on_the_cross_section": "With the coupling at Cl_O–Ge_Al(+1) instead, HSE06 gives 3.1e-19 cm². An attractive centre often captures much faster through its hydrogen-like states.", "direct_multiphonon_cross_section_at_300_K_cm²": {"HSE06": 1.9e-17, "DD-r²SCAN": 8e-21, "HISS": 1.6e-19, "r²SCAN": 7.3e-17}, "its_range_among_the_hybrids_in_decades": 3.4, "in_HSE06": {"coupling_eV_per_u½Å": 0.18, "coupling_taken_at": "Cl_O–Ge_Al(0)", "Sommerfeld_factor_at_300_K": 10.0, "coefficient_at_300_K_cm³_per_s": 3.6e-10, "cross_section_cm²": {"150 K": 7.1e-18, "450 K": 7.5e-17}, "its_activation_energy_near_300_K_eV": 0.07}}, "hole_capture": {"reaction": "Cl_O–Ge_Al(0) + h⁺ → Cl_O–Ge_Al(+1)", "centre": "neutral", "energy_released_eV": {"HSE06": 4.47, "DD-r²SCAN": 5.62, "HISS": 5.12, "r²SCAN": 3.73}, "barrier_on_the_curves_eV": {"DD-r²SCAN": "over 2.5"}, "Marcus's_barrier_eV": {"HSE06": 1.19, "DD-r²SCAN": 1.96, "HISS": 1.47, "r²SCAN": 0.73}, "emitted_light_eV": {"HSE06": 2.88, "DD-r²SCAN": 3.91, "HISS": 3.38, "r²SCAN": 2.22}, "its_width_at_0_K_eV": {"HSE06": 0.68, "DD-r²SCAN": 0.71, "HISS": 0.71, "r²SCAN": 0.67}, "absorbed_light_that_frees_the_carrier_eV": {"HSE06": 6.19, "DD-r²SCAN": 7.57, "HISS": 7.05, "r²SCAN": 5.38}, "direct_multiphonon_cross_section_at_300_K_cm²": {"HSE06": "under 1e-24", "DD-r²SCAN": "under 1e-24", "HISS": "under 1e-24", "r²SCAN": 7.7e-22}, "in_HSE06": {"coupling_eV_per_u½Å": 0.045, "coupling_taken_at": "Cl_O–Ge_Al(+1)", "Sommerfeld_factor_at_300_K": 1.0}}, "agreement_between_methods": {"the_level_lies": {"in the gap's upper half": "HSE06, DD-r²SCAN, HISS and r²SCAN"}, "the_lower_barrier_on_the_curves_is": {"the electron's": "HSE06, DD-r²SCAN, HISS and r²SCAN"}, "the_electron's_capture_is": {"inverted": "HSE06, DD-r²SCAN, HISS and r²SCAN"}, "the_hole's_capture_is": {"inverted": "HSE06, DD-r²SCAN, HISS and r²SCAN"}, "range_of_λ_among_the_hybrids_as_percent_of_its_mean": 10}, "atoms_in_HSE06": {"orbital_that_takes_the_carrier": "By Löwdin's projections at x = 0.5 and one k-point, which can make like atoms differ, it has 44% on Ge1 (mostly s), 12% on O3 (mostly p), 12% on O1 (mostly p) and 11% on O2 (mostly p), and 1% on the half of the atoms that is furthest from the defect.", "bonds_and_near_distances_that_change_most_Å_from_+1_to_0": ["O4–Ge1 2.178 → 2.404", "O5–Ge1 2.208 → 2.425", "O3–Ge1 2.006 → 2.151", "O2–Ge1 1.945 → 2.064", "O1–Ge1 1.831 → 1.943", "Al2–O3 1.973 → 1.863"], "columns": "atom | place at x = 0, in Å from the defect's middle | move to x = 1, in Å | moments at x = 0 and 1, in μB | Bader charges likewise", "nearest_atoms": ["Ge1 | -0.43 0.76 0.81 | 0.00 0.00 0.22 | 0.35 0.00 | 1.93 1.43", "Cl1 | 0.43 -0.76 -0.81 | -0.03 0.02 0.06 | 0.07 0.00 | -0.88 -0.89", "O1 | -1.24 2.27 1.44 | -0.10 0.16 -0.03 | 0.10 0.00 | -1.57 -1.65", "O2 | -1.38 -0.82 1.43 | -0.10 -0.15 -0.01 | 0.11 0.00 | -1.58 -1.65", "O3 | 1.44 0.51 1.47 | 0.21 -0.04 0.01 | 0.13 0.00 | -1.59 -1.67", "Al1 | -0.53 -2.38 -1.78 | 0.01 0.03 0.00 | 0.01 0.00 | 2.57 2.57", "Al2 | 2.30 -0.78 0.25 | 0.01 0.01 0.01 | 0.01 0.00 | 2.57 2.58", "O4 | 0.30 1.98 -0.84 | 0.00 0.03 -0.05 | 0.07 0.00 | -1.63 -1.67", "O5 | -1.90 0.64 -0.84 | -0.03 0.00 -0.03 | 0.05 0.00 | -1.64 -1.67", "Al3 | -0.50 0.73 -2.21 | 0.00 0.03 0.07 | 0.01 0.00 | 2.58 2.58"]}, "curves_in_HSE06": {"columns": "x | Q in u½Å | the cell's energy in eV above its own minimum, of Cl_O–Ge_Al(+1) | of Cl_O–Ge_Al(0). Brackets mark a point that the curve leaves out, as one charge's electrons are changing their state there or before it, and a dash one that wasn't obtained.", "points": ["-1.41 | -3.74 | 2.610 | (6.394)", "-1.05 | -2.78 | 1.409 | (4.933)", "-0.69 | -1.84 | 0.606 | 3.571", "-0.34 | -0.90 | 0.143 | 2.323", "0.00 | 0.00 | 0.000 | 1.330", "0.25 | 0.66 | 0.077 | 0.758", "0.50 | 1.33 | 0.305 | 0.340", "0.75 | 1.99 | 0.681 | 0.085", "1.00 | 2.66 | 1.198 | 0.000", "1.32 | 3.51 | 2.054 | 0.139", "1.67 | 4.43 | 3.191 | 0.595", "2.03 | 5.39 | 4.577 | 1.389", "2.42 | 6.44 | 6.256 | 2.582"]}, "host_crystal": {"primitive_cell_Å": ["-4.7596 0.0000 0.0000", "2.3798 -4.1219 0.0000", "-2.3798 1.3740 4.3321"], "supercell_matrix": [[-2, -3, -1], [0, 2, -1], [3, 0, -1]], "nearest_image_Å": 12.7, "means_over_directions_in_r²SCAN": {"optical_permittivity": 3.1, "static_permittivity": 10.1, "mean_longitudinal_optical_phonon_meV": 108}, "masses_of_one_band_and_valley_in_HSE06": {"electron": {"density_of_states": 0.38, "harmonic_mean": 0.38}, "hole": {"density_of_states": 2.1, "harmonic_mean": 0.9}}}, "notes_on_the_results": {"notes_with_values_in_HSE06_unless_they_name_another_method": ["Cl_O–Ge_Al(+1) is never the lowest charge (a negative U), by at least 0.25 eV: +2 and 0 are equal at 4.72 eV from the valence band's edge."]}, "run_times": ["HSE06 relaxation and search for lower electronic states in our DFT code, 3 runs (190 atoms): 20 to 25 s each on one H100.", "HSE06 in our DFT code: both charges' relaxations, the points of both curves, and the searches for lower electronic states (190 atoms): 143 s on one H100.", "HSE06 relaxation of the perfect supercell, and band edges in the primitive cell, in our DFT code (190 atoms): 22 s on one H200.", "HSE06 electron–phonon couplings with the band edges in our DFT code (190 atoms): 112 s on one H100.", "DD-r²SCAN in our DFT code: both charges' relaxations, the points of both curves, and the searches for lower electronic states (190 atoms): 207 s on one H100.", "DD-r²SCAN relaxation of the perfect supercell, and band edges in the primitive cell, in our DFT code (190 atoms): 14 s on one H200.", "HISS in our DFT code: both charges' relaxations, the points of both curves, and the searches for lower electronic states (190 atoms): 233 s on one H100.", "HISS relaxation of the perfect supercell, and band edges in the primitive cell, in our DFT code (190 atoms): 28 s on one H200.", "r²SCAN in our DFT code: both charges' relaxations, the points of both curves, and the searches for lower electronic states (190 atoms): 713 s on 32 vCPUs (AMD EPYC 9755).", "r²SCAN relaxation of the perfect supercell, and band edges in the primitive cell, in our DFT code (190 atoms): 12 s on 32 vCPUs (AMD EPYC)."]}